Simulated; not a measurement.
{"formula": "Bi4Sb2S9", "space_group": "C2/c", "property": "Bader charges", "method": {"name": "r²SCAN+rVV10, with Bader's analysis of the density", "program": "our DFT code", "known_error": "In our tests on over 100 crystals, our DFT code's and VASP's mean charges of an element differed by 0.01 e in the median, and by about 0.3 e at most, in perchlorates, where our DFT code's match a calculation with all the electrons."}, "notes": ["A Bader charge is not an oxidation state: in a salt it's usually smaller, and in an alloy it also counts how the atoms share the space.", "Our own script averages the atoms' charges, and gives any maximum of the density on a bond between two like atoms of a non-metal or metalloid to those atoms.", "The values leave out spin–orbit coupling.", "The remaining notes are on the crystal's structure and ground state.", "Without spin–orbit coupling, the gap in r²SCAN+rVV10 of a compound of Pb, Bi or Po can be far wider than the real one, as it is in PbTe and Bi₂Te₃.", "With spin–orbit coupling a gap in r²SCAN+rVV10 is usually too narrow, so it needn't be nearer the real one than the gap without."], "caution": "The crystal's structure or ground state is in some doubt; see the notes after the results.", "values": {"mean_charges_e": {"Bi": 1.37, "Sb": 1.31, "S": -0.9}, "mean_basin_volumes_Å3": {"Bi": 24.4, "Sb": 22.8, "S": 30.1}}, "structure": {"cell": {"a": 11.401, "b": 7.698, "c": 18.958, "beta": 88.01}, "sites": [["Bi", "8f", 0.166, 0.0097, 0.4803], ["Bi", "8f", 0.163, 0.0125, 0.6793], ["Sb", "8f", 0.0095, 0.5002, 0.8457], ["S", "4e", 0, 0.7368, 0.25], ["S", "8f", 0.0174, 0.1599, 0.0731], ["S", "8f", 0.1506, 0.3332, 0.2657], ["S", "8f", 0.1582, 0.2522, 0.5791], ["S", "8f", 0.1767, 0.3496, 0.9035]], "relaxed_in": "r²SCAN+rVV10", "starting_structure": "a calculated one from the Alexandria database"}, "ground_state": {"method": "r²SCAN+rVV10", "program": "our DFT code", "energy_above_hull_meV_per_atom": 75, "magnetic_order": "none"}, "notes_on_the_results": {"notes": ["The remaining notes are on the crystal's structure and ground state.", "The ground state's band edges weren't searched for again with spin–orbit coupling, so its gap with that may be too wide."]}, "run_times": {"this_property": ["Our DFT code, r²SCAN+rVV10 single point with Bader charges (30 atoms, 48 k-points): 27 s on 16 vCPUs (AMD EPYC)."]}}